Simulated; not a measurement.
{"formula": "CsCl", "space_group": "Pm-3m", "property": "the elastic constants, and the bulk, shear and Young's moduli", "method": {"name": "small strains, starting from the crystal as relaxed in rev-vdW-DF2", "program": "VASP 6.6.1", "run_in": "rev-vdW-DF2", "as_run": ["VASP strained the relaxed crystal, in rev-vdW-DF2."], "in_general": "The cell is strained slightly along each independent direction, its atoms are relaxed, and the elastic constants are read from the stresses, in the ground state's own method and magnetic order. The moduli are Hill's means for a dense polycrystal at 0 K. They say how a perfect crystal gives at first, and nothing of when it yields or breaks. Our DFT code, VASP or ABINIT gives the forces and stresses, and our own scripts fit the constants to them. Outside our DFT code they also relax the atoms, and they correct VASP's stress for its cutoff."}, "notes": ["VASP strained the relaxed crystal, in rev-vdW-DF2."], "structure": {"cell": {"a": 4.097}, "sites": [["Cs", "1a", 0, 0, 0], ["Cl", "1b", 0.5, 0.5, 0.5]], "relaxed_in": "rev-vdW-DF2", "starting_structure": "a measured one from the Crystallography Open Database"}, "values": {"bulk_modulus_in_GPa": 19, "shear_modulus_in_GPa": 12, "Young's_modulus_in_GPa": 29}, "notes_on_the_results": {"notes": ["Elastic constants in GPa (atoms relaxed under strains of about 1%): C₁₁ = 38.0, C₁₂ = 9.7, C₄₄ = 10.3.", "A polycrystal, by Hill's mean: bulk modulus 19.1 GPa, shear modulus 11.7 GPa, Young's modulus 29.1 GPa, Poisson's ratio 0.25."]}, "run_times": {"this_calculation": ["The learned potential PET-OMat, finite-difference Hessian to precondition DFT's relaxation, 2 runs (2 atoms): 1 s each on 4 vCPUs (AMD EPYC).", "VASP, rev-vdW-DF2 relaxation in a fixed cell for the elastic constants, 2 runs (2 atoms, 256 k-points, 1 step): 17 to 22 s each on 16 vCPUs (AMD EPYC).", "Together these used 11 vCPU-minutes."]}}